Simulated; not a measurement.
{"material": "amorphous SiO₂/largely crystalline HfO₂ with an oxide layer of 75% Lu and 25% Al", "family": "dipole layers between amorphous silica and largely crystalline hafnia", "design": {"dopant": "Al", "codopant": "Lu", "share": 75}, "added_cations_1e14_per_cm2": {"Al": 1.81, "Lu": 5.44}, "method": "Learned potentials made this structure. NEP89 quenched the two films, and PET-MAD relaxed them, and then, with every mass set to 25 u, melted the middle of the stack at 5000 K, held it at 3200 K for 4.5 ps, cooled it to 1400 K in 9 ps and then to 100 K, and relaxed it. r²SCAN at 500 eV (PAW, Γ point, dipole correction) then relaxed it for up to 12 steps, towards 0.12 eV/Å. Atoms tagged 0 stayed where the potentials put them, and those tagged 2 moved as one body. The undoped stacks' and crystalline oxides' values were calculated beforehand in the DFT code, with the same PAW files. A threshold shift is the vacuum step of a blank, which is the same stack with a layer of HfO₂, less this stack's.", "check_against_measurements": "This method missed its check: for six elements, differences between mean shifts were 0.32 V off, where 0.25 was allowed and predicting no change gives 0.44. That supports a large change's direction, and not its size. The other quantities are unchecked. Measured with Al alone, in other stacks: +40 mV for each 10¹⁴/cm² (Suarez-Segovia et al., IEEE Electron Device Letters), and +0.12 V for 0.56 nm of its oxide (Zheng et al., IEEE Transactions on Electron Devices, 2022). No measured shift was compared for Lu.", "limits": "There is no silicon channel, gate metal or fixed charge, and the layer was put at the interface by hand. The potentials have no explicit long-range electrostatics. PET-MAD's energies favour large dipoles more than r²SCAN's do, so it probably exaggerates differences between layers. The slab's free faces can set its gap. The melt's height is fixed by an assumed volume for each oxide, which the added thickness mostly repeats.", "note": "This is one small glass. Its step scatters from glass to glass by 0.6 to 1.2 V, depending on the layer, so only the mean of many is a prediction. A state's shares are as the DFT code divides it among the atoms, and another division would give other shares.", "zero_of_the_shifts": "The blank only adds HfO₂ to HfO₂, which should shift nothing, yet its vacuum step lies 0.26 ± 0.05 V from that of the stack with no layer, for an unknown cause. So the zero of these shifts is unsure by about that much, and those from the blank were mostly more negative than the measured ones. This layer's mean shift is negative from the blank and positive from the stack with no layer, so the calculation doesn't show which way it moves a threshold.", "threshold_shift_of_all_cells_V": {"mean": -0.116, "standard_error": 0.075, "cells": 128, "mean_from_the_stack_with_no_layer": 0.149}, "r2SCAN": {"vacuum_step_hafnia_less_silica_eV": -0.051, "slab_gap_eV": 3.592, "highest_filled_state_shares": {"O": 0.95, "Si": 0.0, "Hf": 0.05, "Al": 0.0, "Lu": 0.0}, "lowest_empty_state_shares": {"O": 0.61, "Si": 0.07, "Hf": 0.15, "Al": 0.01, "Lu": 0.16}, "threshold_shift_V": -1.45, "largest_force_left_eV_per_angstrom": 0.113, "dopants": {"Al": {"effective_coordination_number": 3.97, "oxygen_bond_angstrom": 1.775, "share_of_its_oxygens_on_Si": 0.38, "share_of_its_oxygens_on_Hf": 0.5}, "Lu": {"effective_coordination_number": 4.82, "oxygen_bond_angstrom": 2.186, "share_of_its_oxygens_on_Si": 0.5, "share_of_its_oxygens_on_Hf": 0.55}}, "Si_O_Si_bridges": 39, "oxygens_on_one_Si": 18, "O_O_bonds": 0}, "structure_from_the_learned_potentials": {"cell_angstrom": [10.5, 10.5, 29.0], "elements": "O Si O O O O Si O O O Si O O O Si O O Si O Si O Si O O O Si O Si Si O Si Si O O O O Si O O O O O Si O O O O O Si Si Si Si O O O O O O O O Si O O Si Si Si O O Si O Si O O Hf O Hf Hf Hf Hf O Hf O Hf Hf O O Hf O Hf O Hf O Hf O O Hf O O O Hf O Hf O O O O O O O O O O Hf O O O O O O O O O O O Hf Hf Hf O Hf O O Hf O O O O Hf O Hf O Hf O O O O O O Al O Lu Lu O O O O O O O Lu Al Lu O Lu Lu", "tags": "01010000100110100100010101110100001000111101111011010101101111101001001111221122122112121211222211111221222112212122211112221221111212111222212111111111111111111111", "positions_angstrom": [[2.121, 7.28, 5.275], [6.817, 8.548, 9.89], [10.264, 1.556, 8.01], [7.169, 4.394, 10.314], [2.691, 8.242, 7.764], [8.355, 8.876, 6.83], [4.831, 10.38, 6.159], [0.05, 10.174, 6.049], [7.608, 1.414, 13.597], [6.27, 8.581, 8.398], [0.687, 0.964, 6.786], [2.819, 8.999, 11.927], [1.36, 2.426, 9.979], [10.127, 7.461, 5.646], [1.567, 8.157, 11.324], [0.096, 8.623, 8.062], [5.405, 4.219, 6.425], [6.106, 5.632, 10.059], [1.073, 3.748, 7.615], [0.381, 2.865, 8.769], [3.674, 9.359, 5.58], [8.754, 4.227, 10.783], [3.021, 3.514, 5.752], [5.609, 9.241, 10.737], [0.8, 4.905, 5.291], [2.71, 4.242, 16.571], [3.391, 5.643, 13.167], [8.982, 7.456, 15.553], [0.868, 6.426, 5.859], [9.2, 5.537, 11.643], [1.425, 3.586, 6.04], [3.498, 0.993, 8.381], [4.831, 1.484, 5.685], [4.603, 10.494, 7.751], [6.144, 1.347, 10.324], [6.742, 6.724, 6.668], [9.913, 8.779, 6.6], [4.023, 2.496, 7.983], [3.583, 0.663, 10.007], [3.98, 3.292, 11.82], [10.385, 2.092, 13.571], [8.85, 8.187, 12.247], [6.857, 8.356, 6.912], [4.999, 5.591, 11.203], [1.21, 7.056, 12.43], [9.688, 3.779, 9.546], [6.981, 6.98, 10.241], [1.055, 6.288, 7.478], [4.472, 4.719, 12.457], [8.694, 6.664, 12.774], [1.317, 7.613, 8.367], [9.301, 9.387, 11.288], [0.813, 2.128, 5.637], [0.378, 9.224, 11.001], [2.126, 0.716, 7.529], [5.125, 9.538, 14.938], [1.006, 4.608, 13.242], [6.137, 9.443, 5.916], [8.509, 2.936, 11.822], [1.676, 7.353, 9.914], [5.071, 0.262, 10.749], [2.305, 9.321, 15.116], [3.712, 7.462, 19.807], [5.452, 5.758, 7.038], [9.036, 1.692, 12.805], [3.242, 7.932, 6.247], [4.287, 6.706, 6.431], [5.705, 4.142, 13.378], [4.372, 2.923, 6.44], [5.309, 5.519, 8.645], [1.821, 5.973, 13.478], [7.208, 6.333, 13.216], [3.73, 4.45, 19.979], [7.14, 0.648, 18.661], [2.39, 3.349, 21.704], [4.14, 4.764, 22.19], [2.514, 5.94, 19.454], [9.601, 3.823, 19.629], [4.14, 10.011, 22.203], [5.895, 5.876, 21.909], [9.918, 8.422, 18.68], [9.389, 3.346, 21.708], [0.64, 4.761, 22.19], [0.154, 0.829, 18.526], [6.734, 4.039, 16.877], [2.39, 0.624, 21.907], [5.637, 8.426, 19.601], [4.139, 8.637, 23.675], [7.483, 5.685, 18.229], [7.636, 3.388, 23.662], [3.502, 9.844, 13.604], [7.235, 9.796, 20.074], [9.391, 2.095, 23.292], [2.389, 8.598, 21.72], [4.137, 3.392, 23.661], [0.641, 10.009, 22.203], [5.917, 6.738, 18.637], [8.584, 7.139, 19.019], [0.761, 2.485, 19.609], [1.784, 7.837, 16.522], [1.319, 7.558, 18.729], [7.642, 4.761, 22.193], [0.64, 6.196, 23.721], [5.54, 1.945, 18.817], [4.141, 0.952, 23.72], [5.887, 3.351, 21.706], [5.888, 8.599, 21.72], [0.742, 5.018, 20.07], [10.193, 7.61, 16.656], [0.641, 0.951, 23.722], [0.643, 3.39, 23.66], [7.788, 4.657, 19.992], [2.391, 7.342, 23.299], [7.806, 6.531, 16.227], [7.646, 6.195, 23.723], [9.39, 0.618, 21.912], [5.892, 0.624, 21.909], [5.973, 9.641, 17.767], [3.016, 3.135, 17.792], [4.041, 0.98, 16.379], [0.542, 9.783, 19.994], [9.392, 5.874, 21.905], [9.388, 8.595, 21.718], [4.14, 6.197, 23.719], [5.147, 2.644, 17.033], [7.639, 10.009, 22.205], [5.891, 2.099, 23.29], [1.517, 3.568, 15.666], [2.757, 2.551, 19.728], [8.776, 2.018, 18.856], [2.412, 0.774, 18.856], [2.391, 2.1, 23.289], [1.075, 9.736, 17.414], [2.389, 5.876, 21.905], [8.986, 10.101, 18.11], [4.713, 0.627, 12.321], [2.507, 9.244, 19.333], [7.641, 0.95, 23.725], [9.392, 7.342, 23.299], [0.641, 8.637, 23.675], [5.892, 7.344, 23.301], [1.85, 6.61, 14.954], [7.636, 8.636, 23.676], [0.028, 1.633, 16.691], [2.419, 5.665, 17.367], [4.174, 4.12, 15.895], [8.458, 8.917, 15.163], [0.192, 3.66, 14.428], [9.534, 6.655, 14.212], [7.088, 10.366, 15.054], [2.446, 1.927, 11.673], [6.964, 1.38, 16.566], [3.46, 8.697, 17.458], [9.23, 0.362, 11.929], [8.242, 9.307, 10.056], [9.315, 4.518, 17.811], [2.466, 1.012, 13.688], [8.984, 3.921, 14.89], [8.696, 2.834, 16.705], [4.58, 9.793, 16.672], [6.211, 2.439, 12.1], [4.264, 9.905, 20.092], [7.115, 5.004, 14.829], [1.878, 0.921, 15.857]]}, "structure_after_r2SCAN": {"cell_angstrom": [10.5, 10.5, 29.0], "elements": "O Si O O O O Si O O O Si O O O Si O O Si O Si O Si O O O Si O Si Si O Si Si O O O O Si O O O O O Si O O O O O Si Si Si Si O O O O O O O O Si O O Si Si Si O O Si O Si O O Hf O Hf Hf Hf Hf O Hf O Hf Hf O O Hf O Hf O Hf O Hf O O Hf O O O Hf O Hf O O O O O O O O O O Hf O O O O O O O O O O O Hf Hf Hf O Hf O O Hf O O O O Hf O Hf O Hf O O O O O O Al O Lu Lu O O O O O O O Lu Al Lu O Lu Lu", "tags": "01010000100110100100010101110100001000111101111011010101101111101001001111221122122112121211222211111221222112212122211112221221111212111222212111111111111111111111", "positions_angstrom": [[2.121, 7.28, 5.275], [6.761, 8.489, 9.898], [10.264, 1.556, 8.01], [7.076, 4.31, 10.306], [2.691, 8.242, 7.764], [8.355, 8.876, 6.83], [4.831, 10.38, 6.159], [0.05, 10.174, 6.049], [7.436, 1.31, 13.481], [6.27, 8.581, 8.398], [0.687, 0.964, 6.786], [2.738, 8.845, 11.903], [1.336, 2.418, 9.971], [10.127, 7.461, 5.646], [1.471, 8.03, 11.313], [0.096, 8.623, 8.062], [5.405, 4.219, 6.425], [6.047, 5.584, 10.08], [1.073, 3.748, 7.615], [0.381, 2.865, 8.769], [3.674, 9.359, 5.58], [8.675, 4.134, 10.737], [3.021, 3.514, 5.752], [5.536, 9.144, 10.751], [0.8, 4.905, 5.291], [2.38, 4.068, 16.517], [3.2, 5.547, 13.073], [8.681, 7.325, 15.481], [0.868, 6.426, 5.859], [9.106, 5.442, 11.592], [1.425, 3.586, 6.04], [3.498, 0.993, 8.381], [4.831, 1.484, 5.685], [4.603, 10.494, 7.751], [6.038, 1.23, 10.307], [6.742, 6.724, 6.668], [9.913, 8.779, 6.6], [4.023, 2.496, 7.983], [3.505, 0.587, 9.989], [3.867, 3.22, 11.708], [10.219, 1.96, 13.536], [8.742, 8.081, 12.212], [6.857, 8.356, 6.912], [4.894, 5.534, 11.174], [1.03, 6.93, 12.384], [9.636, 3.74, 9.504], [6.936, 6.922, 10.239], [1.055, 6.288, 7.478], [4.307, 4.64, 12.386], [8.526, 6.551, 12.696], [1.317, 7.613, 8.367], [9.229, 9.277, 11.268], [0.813, 2.128, 5.637], [0.3, 9.109, 10.979], [2.126, 0.716, 7.529], [4.878, 9.32, 14.866], [0.836, 4.436, 13.15], [6.137, 9.443, 5.916], [8.419, 2.818, 11.733], [1.648, 7.271, 9.894], [4.966, 0.157, 10.766], [2.034, 9.132, 15.013], [3.317, 7.284, 19.718], [5.452, 5.758, 7.038], [8.892, 1.577, 12.744], [3.242, 7.932, 6.247], [4.287, 6.706, 6.431], [5.498, 4.037, 13.335], [4.372, 2.923, 6.44], [5.309, 5.519, 8.645], [1.624, 5.815, 13.412], [7.02, 6.209, 13.048], [3.277, 4.248, 19.859], [6.78, 0.436, 18.533], [1.94, 3.145, 21.579], [3.691, 4.559, 22.065], [2.09, 5.771, 19.399], [9.174, 3.626, 19.507], [3.69, 9.806, 22.078], [5.445, 5.671, 21.785], [9.522, 8.212, 18.601], [8.939, 3.141, 21.583], [0.19, 4.556, 22.065], [-0.249, 0.631, 18.388], [6.401, 3.876, 16.685], [1.94, 0.419, 21.782], [5.215, 8.234, 19.487], [3.689, 8.432, 23.55], [7.073, 5.502, 18.121], [7.186, 3.184, 23.538], [3.291, 9.723, 13.597], [6.829, 9.616, 19.966], [8.941, 1.89, 23.167], [1.94, 8.393, 21.595], [3.687, 3.187, 23.536], [0.191, 9.805, 22.078], [5.506, 6.551, 18.508], [8.173, 6.945, 18.91], [0.348, 2.301, 19.469], [1.457, 7.657, 16.444], [0.942, 7.386, 18.63], [7.192, 4.557, 22.068], [0.19, 5.991, 23.596], [5.236, 1.78, 18.645], [3.691, 0.748, 23.595], [5.437, 3.147, 21.581], [5.438, 8.394, 21.595], [0.292, 4.834, 19.949], [9.867, 7.418, 16.591], [0.191, 0.747, 23.597], [0.193, 3.185, 23.536], [7.351, 4.459, 19.852], [1.941, 7.138, 23.174], [7.466, 6.445, 16.13], [7.196, 5.991, 23.598], [8.94, 0.414, 21.787], [5.442, 0.419, 21.784], [5.618, 9.436, 17.682], [2.682, 2.917, 17.687], [3.738, 0.761, 16.235], [0.128, 9.606, 19.869], [8.942, 5.669, 21.78], [8.938, 8.39, 21.594], [3.69, 5.992, 23.594], [4.82, 2.452, 16.873], [7.189, 9.804, 22.08], [5.441, 1.895, 23.166], [1.166, 3.432, 15.637], [2.324, 2.35, 19.616], [8.4, 1.817, 18.698], [1.993, 0.598, 18.676], [1.941, 1.895, 23.164], [0.709, 9.542, 17.274], [1.939, 5.671, 21.78], [8.606, 9.878, 17.984], [4.591, 0.53, 12.328], [2.105, 9.075, 19.227], [7.191, 0.746, 23.6], [8.942, 7.137, 23.174], [0.191, 8.432, 23.55], [5.442, 7.14, 23.176], [1.59, 6.404, 14.897], [7.186, 8.431, 23.552], [-0.34, 1.438, 16.557], [2.088, 5.48, 17.319], [3.812, 3.931, 15.786], [8.206, 8.789, 15.042], [-0.046, 3.546, 14.352], [9.277, 6.5, 14.172], [6.813, 10.218, 14.878], [2.336, 1.853, 11.69], [6.628, 1.192, 16.396], [3.12, 8.52, 17.368], [9.14, 0.248, 11.896], [8.19, 9.234, 10.026], [8.916, 4.335, 17.693], [2.257, 0.887, 13.643], [8.733, 3.78, 14.754], [8.354, 2.655, 16.557], [4.269, 9.582, 16.572], [6.112, 2.406, 12.014], [3.847, 9.747, 19.963], [6.906, 4.919, 14.733], [1.548, 0.718, 15.803]]}, "run_times": ["melt and quench of 2 cells with the learned potential PET-MAD, 64 runs (164 atoms): 2,341 to 5,345 s each on 4 vCPUs (AMD EPYC, Intel Xeon).", "r²SCAN relaxation, 128 runs (164 atoms): 129 to 1,800 s each on 16 vCPUs (AMD EPYC, Intel Xeon).", "HSE06 single point, 4 runs (164 atoms): 453 to 1,175 s each on 16 vCPUs (AMD EPYC, Intel Xeon)."]}